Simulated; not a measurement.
{"title": "an adsorbed AgF taking F from the terrace, and leaving as AgF₂, on Ag(111) with 4 F on the cell's terrace", "sort": "a metal adatom's uptake of a ligand, and its desorption", "process": "chemical etching, by neutral molecules or atoms in a vacuum, with no ions, light or solvent", "equation": "*AgF + *F → AgF₂(g)", "notation": "A star marks an atom or group that is bound to the metal, and (g) one molecule in the gas. The adatom is written with every ligand that touches it, whether or not that also touches the terrace.", "surface": "Ag(111), with one Ag adatom as *AgF, and 4 further F on the terrace in each cell (3.5 per nm²). A learned potential relaxed 240 arrangements, and DFT 3 of the lowest that have just those ligands on the adatom, a further F near it and a whole terrace. The lowest that kept those ligands and the terrace in DFT is used, and another form may be lower.", "series": [{"series": "A metal's adatom takes a ligand from the terrace and desorbs (the element that it takes: F; the atoms of that element that it already has: 1; its other ligands, which are O atoms: 0; the atoms of that element on the cell's terrace: 4)", "what_changes": "the metal and its face", "here": "Ag on Ag(111)"}, {"series": "A metal's adatom takes a ligand from the terrace and desorbs (the metal and its face: Ag on Ag(111); the atoms of that element that it already has: 1; its other ligands, which are O atoms: 0; the atoms of that element on the cell's terrace: 4)", "what_changes": "the element that it takes", "here": "F"}, {"series": "A metal's adatom takes a ligand from the terrace and desorbs (the metal and its face: Ag on Ag(111); the element that it takes: F; the atoms of that element that it already has: 1; its other ligands, which are O atoms: 0)", "what_changes": "the atoms of that element on the cell's terrace", "here": 4}], "method": {"slab": "The slab was cut from the bulk crystal, with 4 atomic layers. The lowest 2 are held at the bulk's places. For this record DFT relaxed all but the 32 held atoms of the slab's 70 (Ag₆₅F₅), in a periodic cell of 11.53 by 11.53 Å at 120° (1.15 nm²) that is 22.5 Å high.", "dft": "Plane-wave PAW DFT, with a cutoff of 570 eV (around which the plane waves fade out), a 4×4 mesh of k-points shifted from Γ by 0.5 and 0.5 of a step, Gaussian smearing of 0.2 eV and a dipole correction. Each gas is one molecule in a box, at the same cutoff. Structures were converged on r²SCAN+rVV10's own forces, to 0.03 eV/Å unless a doubt says otherwise, by our optimiser, in which a learned potential only chooses the next point. Each energy is then a single point with a search for lower electronic states, magnetic ones included. The values in rev-vdW-DF2 and RPBE are such single points on r²SCAN+rVV10's structures, and not those methods' own minima or saddles. RPBE has no dispersion term, so can put a state that dispersion binds, as it does a large adsorbed molecule, far too high.", "search": "Paths were searched with the potential PET-MAD (PET-MAD-S 1.6, learned from r²SCAN without spin), with D3(BJ) added. From 2 choices of reacting atoms it relaxed 393 poses with the bonds half made, tried to climb from 9 of them to saddles, and drove the bonds from 40 other starts, and found 43 paths, repeats included. The choices were of these sorts: with F pulled along the terrace; with F pulled off the terrace. 2 of the lowest paths were then tried in DFT. The record gives the lowest, preferring those without side reactions. Each saddle has a negative curvature in DFT, and was followed down on both sides. A lower path, or another reaction altogether, may exist. Beside those counts, a second search from 44 new starts, with another learned potential, offered DFT two further paths. The path that is given came from it. Lastly, a learned potential tried 270 hops, turns and uptakes, in search of a lower route, with any minima that the terrace's symmetry or an exchange of like atoms relates taken as one. That gave none.", "zero_point_terms": "They are harmonic, from the vibrations of 7 atoms at and around the reacting bonds, with all the others held.", "warnings": "The optimiser's points go through the program's interface for dynamics, which can warn of a trajectory's energy whenever the search jumps to an unrelated structure. A real change of electronic state at a given structure shows against its single point, and is then listed as a doubt."}, "known_errors": ["This sort of step hasn't been checked against measurements. In a related check of 14 measured bonds of H, O, Cl and I atoms to metals, r²SCAN+rVV10 overbound by a mean 12% (28% in the four with a halogen), where RPBE erred by 5%.", "In 25 such steps whose site and path were searched again, from other seeds and harder, the barrier moved by a mean 0.09 eV (16%). It fell by 0.1 to 0.2 eV in four, and rose by 0.1 to 0.5 eV in six. ", "Energies are electronic ones, extrapolated to no smearing, with no zero-point, thermal or entropy terms and no spin–orbit coupling. They hold for this slab and coverage, and the slab's size wasn't varied for this case.", "The adatom stands for one that a step edge, an ion or earlier etching has supplied, and the cost of making it isn't included. Real metals often etch through a thicker reacted layer, or as dimers and trimers, which weren't calculated."], "doubts": ["The leaving molecule has an open shell, for which semilocal DFT without spin–orbit coupling is less sure. That bears only on the energies to the gas.", "Some of these results are doubtful; see the notes after them."], "reacting_bonds": {"mechanism_searched": "The adatom binds one more F, which may also stay bound to the terrace. The path ends at the adsorbed AgF₂, if that has a minimum, and the desorption is then given only as an energy.", "bonds_to_form": ["Ag65–F67"], "bonds_free_to_break_or_stay": ["Ag53–F67", "Ag58–F67", "Ag54–F67"]}, "outcome": "One saddle was found on the path. The step's largest rise is from the path's end to the products apart. At the path's end the new ligand is on 2 terrace atoms.", "values": [{"quantity": "barrier", "definition": "The energy of the saddle less that of the surface before the step.", "eV": {"r²SCAN+rVV10": 0.11, "rev-vdW-DF2": 0.11, "RPBE": 0.07}, "agreement": "The slab's 2 methods with dispersion span 0.00 eV, or 0% of r²SCAN+rVV10's value.", "zero_point_term_to_add_eV": {"r²SCAN+rVV10": -0.01}}, {"quantity": "reverse barrier", "definition": "The energy of the saddle less that of the path's end.", "eV": {"r²SCAN+rVV10": 0.21, "rev-vdW-DF2": 0.27, "RPBE": 0.28}, "agreement": "The slab's 2 methods with dispersion span 0.06 eV, or 29% of r²SCAN+rVV10's value.", "zero_point_term_to_add_eV": {"r²SCAN+rVV10": -0.02}}, {"quantity": "largest rise", "definition": "Each method's own largest rise from one state to a later one, between the reactants and the products, among the states that it calculated. In r²SCAN+rVV10 it's from the path's end to the products apart.", "eV": {"r²SCAN+rVV10": 3.74, "rev-vdW-DF2": 3.15, "RPBE": 2.24}, "agreement": "The slab's 2 methods with dispersion span 0.59 eV, or 16% of r²SCAN+rVV10's value.", "zero_point_term_to_add_eV": {"r²SCAN+rVV10": 0.0}}, {"quantity": "reaction energy", "definition": "The energy of the products apart less that of the surface before the step. It's negative where the step releases energy. The surface after is the lowest of 3 relaxed forms.", "eV": {"r²SCAN+rVV10": 3.63, "rev-vdW-DF2": 3.0, "RPBE": 2.03}, "agreement": "The slab's 2 methods with dispersion agree on the sign, and span 0.63 eV, or 17% of r²SCAN+rVV10's value. RPBE, without dispersion, has the same sign as r²SCAN+rVV10.", "zero_point_term_to_add_eV": {"r²SCAN+rVV10": 0.01}}, {"quantity": "reaction energy before anything leaves", "definition": "The energy of the path's end less that of the surface before the step. The path's end may not be the adsorbed product's lowest form.", "eV": {"r²SCAN+rVV10": -0.11, "rev-vdW-DF2": -0.16, "RPBE": -0.21}, "agreement": "The slab's 2 methods with dispersion agree on the sign, and span 0.05 eV, or 45% of r²SCAN+rVV10's value. RPBE, without dispersion, has the same sign as r²SCAN+rVV10.", "zero_point_term_to_add_eV": {"r²SCAN+rVV10": 0.0}}, {"quantity": "desorption energy of what leaves", "definition": "The energy of the products apart less that of the path's end. It includes the surface's relaxation afterwards, and no barrier to it was searched for. The path's end may not be the adsorbed product's lowest form.", "eV": {"r²SCAN+rVV10": 3.74, "rev-vdW-DF2": 3.15, "RPBE": 2.24}, "agreement": "The slab's 2 methods with dispersion agree on the sign, and span 0.59 eV, or 16% of r²SCAN+rVV10's value. RPBE, without dispersion, has the same sign as r²SCAN+rVV10.", "zero_point_term_to_add_eV": {"r²SCAN+rVV10": 0.0}}, {"quantity": "reaction energy to the lowest adsorbed product found", "definition": "The energy of the lowest adsorbed product of a separate search, to which no path was calculated, less that of the surface before the step. In it the adatom is on 3 terrace atoms, and has F at 2.13 Å (on 2 terrace atoms) and F at 2.13 Å (on 2 terrace atoms).", "eV": {"r²SCAN+rVV10": -0.26, "rev-vdW-DF2": -0.26, "RPBE": -0.27}, "agreement": "The slab's 2 methods with dispersion agree on the sign, and span 0.00 eV, or 0% of r²SCAN+rVV10's value. RPBE, without dispersion, has the same sign as r²SCAN+rVV10."}, {"quantity": "desorption energy from the lowest adsorbed product found", "definition": "The energy of the products apart less that of this adsorbed product. No barrier to it was searched for.", "eV": {"r²SCAN+rVV10": 3.9, "rev-vdW-DF2": 3.26, "RPBE": 2.3}, "agreement": "The slab's 2 methods with dispersion agree on the sign, and span 0.64 eV, or 16% of r²SCAN+rVV10's value. RPBE, without dispersion, has the same sign as r²SCAN+rVV10."}], "rate_constants": {"about": "log₁₀ of rates in s⁻¹ over one saddle at one site, by harmonic transition-state theory. Each takes its method's energies, and r²SCAN+rVV10's quantum vibrations of the atoms that the zero-point terms cover, with those under 50 cm⁻¹ raised to that. The spread is that of the methods with dispersion. It isn't the whole error, since tunnelling, other paths, anharmonic motion and the other atoms' entropy are left out. None is given where a barrier is too low for the theory, or from a molecule that the method binds by under 3kT. They haven't been checked against measurements, and aren't rates of growth or etching.", "tables": [{"of": "From the surface before the step over the saddle. The products lie above this saddle, so the whole step can be far slower.", "rates": [{"celsius": 25, "log10_per_second": {"r²SCAN+rVV10": 10.8, "rev-vdW-DF2": 10.7, "RPBE": 11.5}, "spread_in_decades": 0.1}, {"celsius": 250, "log10_per_second": {"r²SCAN+rVV10": 11.5, "rev-vdW-DF2": 11.5, "RPBE": 11.9}, "spread_in_decades": 0.0}, {"celsius": 600, "log10_per_second": {"r²SCAN+rVV10": 12.0, "rev-vdW-DF2": 11.9, "RPBE": 12.2}, "spread_in_decades": 0.1}]}, {"of": "Backwards from the path's end over the saddle.", "rates": [{"celsius": 25, "log10_per_second": {"r²SCAN+rVV10": 9.0, "rev-vdW-DF2": 8.1, "RPBE": 7.9}, "spread_in_decades": 0.9}, {"celsius": 250, "log10_per_second": {"r²SCAN+rVV10": 10.6, "rev-vdW-DF2": 10.0, "RPBE": 9.9}, "spread_in_decades": 0.6}, {"celsius": 600, "log10_per_second": {"r²SCAN+rVV10": 11.4, "rev-vdW-DF2": 11.1, "RPBE": 11.0}, "spread_in_decades": 0.3}]}]}, "notes": ["In the surface after the step the other adsorbed F atoms are in the lowest arrangement that was relaxed for this record, so the energies to the gas include their rearranging."], "states": {"about": "All of these are r²SCAN+rVV10's, unless a key names another method. An atom's number is its place in the cell, and a bonded neighbour is any atom within about 1.3 times the sum of the covalent radii, which at a saddle can be a mere contact. Energies count from the surface before the step, with any arriving gas far away. An imaginary wavenumber is from DFT's curvature along a direction that the optimiser's model gave, so its size is a lower limit. Atoms' moments are Hirshfeld's. Where a molecule has no bound empty level, its LUMO is a state of its box. A d band's centre is taken from 10 eV below the Fermi level to 5 eV above. The dipole is the whole cell's, and is positive where its positive end is on top.", "in_order": [{"state": "the surface before the step", "is": "a minimum", "energy_eV": 0.0, "lengths_Å": {"Ag65–F67": 3.42, "Ag53–F67": 2.33, "Ag58–F67": 2.28, "Ag54–F67": 2.27}, "bonded_neighbours_Å": {"Ag53": "F67 2.33, 10 Ag at 2.73 to 2.99", "Ag54": "F67 2.27, 9 Ag at 2.81 to 3.00", "Ag58": "F67 2.28, 9 Ag at 2.80 to 3.00", "Ag65": "F66 2.36, Ag56 2.71, Ag53 2.73, Ag52 2.76", "F67": "Ag54 2.27, Ag58 2.28, Ag53 2.33"}, "bader_charges_e": {"Ag53": 0.17, "Ag54": 0.22, "Ag58": 0.21, "Ag65": 0.36, "F67": -0.71}, "work_function_eV": 5.46, "d_band_centres_from_the_fermi_level_eV": {"Ag53": -4.39, "Ag54": -4.25, "Ag58": -4.28, "Ag65": -3.71}, "dipole_e_Å": -0.6}, {"state": "the path's start", "is": "a minimum", "energy_eV": 0.0, "lengths_Å": {"Ag65–F67": 3.43, "Ag53–F67": 2.33, "Ag58–F67": 2.28, "Ag54–F67": 2.28}}, {"state": "the saddle", "is": "a saddle", "energy_eV": 0.11, "lengths_Å": {"Ag65–F67": 2.45, "Ag53–F67": 2.42, "Ag58–F67": 2.37, "Ag54–F67": 2.44}, "angles_deg": {"Ag53–F67–Ag65": 66, "Ag58–F67–Ag65": 113, "Ag54–F67–Ag65": 134}, "imaginary_wavenumber_per_cm": 30, "bonded_neighbours_Å": {"Ag53": "F67 2.42, 10 Ag at 2.64 to 2.97", "Ag54": "F67 2.44, 9 Ag at 2.87 to 2.92", "Ag58": "F67 2.37, 9 Ag at 2.84 to 2.97", "Ag65": "F66 2.29, Ag53 2.64, Ag56 2.83, Ag57 3.18", "F67": "Ag58 2.37, Ag53 2.42, Ag54 2.44"}, "bader_charges_e": {"Ag53": 0.1, "Ag54": 0.19, "Ag58": 0.19, "Ag65": 0.52, "F67": -0.73}, "work_function_eV": 5.39, "dipole_e_Å": -0.55, "other_bonds_since_the_reactants": "Ag57–Ag65 formed, and Ag52–Ag65 parted"}, {"state": "the path's end", "is": "a minimum", "energy_eV": -0.11, "lengths_Å": {"Ag65–F67": 2.11, "Ag53–F67": 3.22, "Ag58–F67": 2.43, "Ag54–F67": 2.41}, "bonded_neighbours_Å": {"Ag53": "10 Ag at 2.74 to 2.96", "Ag54": "F67 2.41, 9 Ag at 2.87 to 2.92", "Ag58": "F67 2.43, 10 Ag at 2.81 to 2.96", "Ag65": "F66 2.11, F67 2.11, Ag53 2.74, Ag57 2.92, Ag58 2.94", "F67": "Ag65 2.11, Ag54 2.41, Ag58 2.43"}, "bader_charges_e": {"Ag53": 0.02, "Ag54": 0.18, "Ag58": 0.14, "Ag65": 0.65, "F67": -0.7}, "work_function_eV": 5.46, "dipole_e_Å": -0.58, "other_bonds_since_the_reactants": "Ag57–Ag65 and Ag58–Ag65 formed, and Ag52–Ag65 and Ag56–Ag65 parted"}, {"state": "the surface after the step", "is": "a minimum", "bonded_neighbours_Å": {"Ag53": "9 Ag at 2.83 to 2.91", "Ag54": "F68 2.29, 9 Ag at 2.81 to 3.06", "Ag58": "9 Ag at 2.81 to 2.89"}, "bader_charges_e": {"Ag53": 0.02, "Ag54": 0.18, "Ag58": 0.0}, "work_function_eV": 5.34, "dipole_e_Å": -0.51}, {"state": "the leaving gas", "is": "a molecule of AgF₂", "lengths_Å": {"Ag65–F67": 1.91}, "bonded_neighbours_Å": {"Ag65": "F67 1.91, F66 1.91", "F67": "Ag65 1.91"}, "bader_charges_e": {"Ag65": 1.2, "F67": -0.6}, "moments_muB": {"molecule": 1.0, "Ag65": 0.7, "F66": 0.15, "F67": 0.15}, "homo_lumo_gap_eV": {"r²SCAN+rVV10": 0.57}}]}, "structures": {"about": "Positions in Å of the reacting groups and the atoms that hold them, with the vacuum along +z. The minima and saddles are r²SCAN+rVV10's. The slab is periodic in its plane, so two bonded atoms may be printed a cell apart.", "the path's start": "Ag52 1.43 4.16 13.06; Ag53 2.87 6.61 12.96; Ag54 1.39 9.18 13.03; Ag56 4.33 4.10 12.93; Ag57 5.77 6.68 13.04; Ag58 4.39 9.18 13.01; Ag65 3.05 4.98 15.15; F66 5.38 5.26 14.78; F67 2.89 8.35 14.52", "the saddle": "Ag52 1.47 4.19 13.09; Ag53 2.83 6.63 12.80; Ag54 1.44 9.15 13.07; Ag56 4.29 4.14 13.04; Ag57 5.75 6.69 12.99; Ag58 4.36 9.16 13.04; Ag65 3.61 5.85 15.20; F66 5.78 5.23 14.81; F67 2.98 8.15 14.68", "the path's end": "Ag52 1.44 4.16 13.00; Ag53 2.84 6.62 12.89; Ag54 1.44 9.14 13.07; Ag56 4.31 4.17 13.10; Ag57 5.78 6.67 12.99; Ag58 4.36 9.15 12.99; Ag65 4.04 7.30 15.25; F66 5.02 5.45 15.00; F67 2.94 9.08 14.96"}, "notes_on_the_results": {"doubts": ["Another proposed path, which might be lower, came to nothing in DFT. The path has a hump, at which no saddle was found."]}, "run_times": ["search for an adatom's site with the learned potential PET-MAD and D3(BJ), 2 runs (70 atoms): 441 to 720 s each on 16 vCPUs (AMD EPYC).", "r²SCAN+rVV10 relaxation, with the learned potential PET-MAD choosing the steps, 10 runs (67 to 70 atoms): 229 to 546 s each on 16 vCPUs (AMD EPYC, AMD EPYC 9755, Intel Xeon, Intel Xeon Platinum 8259CL).", "r²SCAN+rVV10 single point, with a search for lower electronic states, 13 runs (67 to 70 atoms): 566 to 3,689 s each on 16 vCPUs (AMD EPYC, Intel Xeon).", "r²SCAN+rVV10 relaxations of a molecule in the DFT code, from several shapes and spins (3 atoms): 1,336 s on 8 vCPUs (Intel Xeon).", "starts for a second search with the learned potential PET-MAD and D3(BJ), 2 runs (70 atoms): 246 to 249 s each on 8 vCPUs (AMD EPYC).", "searches for saddles and their ends with a learned potential, and not DFT, 7 runs (70 atoms): 33 to 65 s each on one shared H100.", "single points on a second search's paths with the learned potential PET-MAD and D3(BJ), 2 runs (70 atoms): 46 to 60 s each on 4 vCPUs (AMD EPYC).", "search for the step's paths with the learned potential PET-MAD and D3(BJ), 2 runs (70 atoms): 906 to 970 s each on 16 vCPUs (AMD EPYC).", "r²SCAN+rVV10 search for saddles and their ends in the DFT code, with the learned potential PET-MAD choosing the steps (70 atoms): 12,189 s on 16 vCPUs (AMD EPYC).", "relaxations with the learned potential PET-MAD and D3(BJ) (67 atoms): 284 s on 8 vCPUs (AMD EPYC).", "r²SCAN+rVV10 relaxation of a molecule in the DFT code, with the learned potential PET-MAD choosing the steps, 2 runs (3 atoms): 41 to 44 s each on 8 vCPUs (AMD EPYC).", "r²SCAN+rVV10 single point of a molecule in the DFT code, with a search for lower electronic states, 2 runs (3 atoms): 27 to 33 s each on 8 vCPUs (AMD EPYC).", "rev-vdW-DF2 single point of a molecule in the DFT code, with a search for lower electronic states (3 atoms): 36 s on 8 vCPUs (AMD EPYC).", "RPBE single point of a molecule in the DFT code, with a search for lower electronic states (3 atoms): 29 s on 8 vCPUs (AMD EPYC).", "rev-vdW-DF2 single point, with a search for lower electronic states, 2 runs (70 atoms): 400 to 624 s each on 16 vCPUs (AMD EPYC, Intel Xeon).", "RPBE single point, with a search for lower electronic states, 2 runs (70 atoms): 398 to 584 s each on 16 vCPUs (AMD EPYC).", "rev-vdW-DF2 single points on 3 structures in the DFT code, with a search for lower electronic states (70 atoms): 1,576 s on 16 vCPUs (Intel Xeon).", "RPBE single points on 3 structures in the DFT code, with a search for lower electronic states (70 atoms): 3,564 s on 16 vCPUs (Intel Xeon).", "r²SCAN+rVV10 force constants by finite differences in the DFT code, 4 runs (67 to 70 atoms): 962 to 2,973 s each on 16 vCPUs (AMD EPYC, Intel Xeon).", "r²SCAN+rVV10 force constants by finite differences in the DFT code (3 atoms): 165 s on 8 vCPUs (AMD EPYC).", "relaxations with a learned potential, and not DFT (70 atoms): 1 s on one shared H100."]}